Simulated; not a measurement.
{"reaction": "Ga(NEt2)3 + HF → GaF(NEt2)2 + HNEt2", "what": "Exchange of NEt2 in tris(diethylamido)gallium with HF, in the gas", "ligands": {"NEt2": "diethylamido"}, "about": "Each species is calculated as one uncharged molecule in vacuum, in its lowest form found, whatever its form in a real solid, liquid or vapour. Molecules are chosen to fill series, and some have never been made.", "series": ["Exchange of NEt2 in M(NEt2)3 with HF, in the gas", "Exchange of X in GaX3 with HF, in the gas", "Exchange of NEt2 in Ga(NEt2)3 with a co-reactant, in the gas"], "method": {"program": "The DFT code, in Gaussian basis sets, with all electrons and scalar relativity (X2C).", "structures": "Shapes, conformers and spins were searched with the learned potential OrbMol-v2. The lowest few of each spin were then relaxed in PBE0-D3(BJ), which also gave the harmonic vibrations. That used x2c-TZVPPall on C and H, and the energies' basis on other atoms.", "energies": "Single points on those structures, each with a search for lower electronic states, in x2c-TZVPPall (quadruple zeta from K on) with added diffuse functions, and with no counterpoise correction. Open shells are unrestricted, and so is a singlet where that lowers it. Each species has the spin that is lowest in ωB97M-V, which is the main method. ωB97M(2) is a double hybrid.", "CCSD(T)": "On restricted Hartree–Fock orbitals, in x2c-TZVPPall, plus MP2's change on going to x2c-QZVPPall with added diffuse functions. Hf to Hg instead have cc-pwCVTZ-PP and cc-pwCVQZ-PP, with core potentials. The valence is correlated, with any shells just under it, and the rest is frozen. It isn't extrapolated to a complete basis.", "thermal_terms": "An ideal gas at 1 bar, of rigid rotors with PBE0-D3(BJ)'s unscaled harmonic vibrations. The entropy of modes under about 100 cm⁻¹ is damped by Grimme's formula. Only one conformer counts, so entropies and free energies of floppy molecules are rough. All the methods share these terms, and the spin–orbit shift.", "charges_and_bond_orders": "Intrinsic charges and spin populations come from the DFT code's own form of intrinsic atomic orbitals, and bond orders are Wiberg–Mayer indices in similar orbitals.", "spin_orbit_coupling": "Only degenerate radicals' first-order lowering is counted, from their PBE0 orbitals, or for a free atom from the DFT code's built-in PBE atom."}, "check_against_measurements": "This reaction counts as unchecked, as the check had too few cases like it. On 30 measured exchange enthalpies (nearly all the mean, per ligand, of replacing all of a centre's halides, methyls or hydrides with HF or water), ωB97M-V is off by a mean of 5 kJ/mol (11%), and passes the marks that were set beforehand.", "check_of_the_search": "Of 139 random reactions that were searched again, with 2.5 times the effort and other random starts, 0 of 263 species and 2 of 32 saddles came out over 4 kJ/mol lower. The largest fall in a barrier was 41 kJ/mol (13%). The reaction enthalpies moved by a mean of 0.1 kJ/mol (0.04%). That leaves out 1 whose repeat hadn't ended.", "products_less_reactants": {"enthalpy_at_298_K_kJ_per_mol": {"ωB97M-V": -62.1, "PBE0-D3(BJ)": -62.1, "r²SCAN-D4": -68.4, "ωB97M(2)": -63.6, "CCSD(T)": -57.4}, "agreement": "The 5 values agree on its sign. They span 11 kJ/mol, or 18% of ωB97M-V's.", "its_parts_kJ_per_mol": {"ωB97M-V electronic energy": -67.7, "spin–orbit shift": 0.0, "PBE0-D3(BJ) zero-point energy": 9.2, "heating to 298 K": -3.7}, "PBE0-D3(BJ)_entropy_at_298_K_J_per_mol_K": 58, "ωB97M-V_Gibbs_energy_at_1_bar_kJ_per_mol": {"298 K": -79, "500 K": -92, "700 K": -103}, "D3(BJ)_dispersion's_part_of_PBE0's_value_kJ_per_mol": 27.0}, "barrier": {"path": "One step, in the reactant's spin, in which one molecule of the co-reactant binds to the centre, and passes a hydrogen to the leaving ligand's donor atom. No other mechanism was searched, and one may be faster. Any complex of the two reactants isn't calculated here. Where a Lewis acid meets a base such as NH3 or H2O, the barrier from their complex can be higher by 100 kJ/mol or more.", "search": "It's the lowest found in 48 tries with the learned potential OrbMol-v2, refined in PBE0-D3(BJ). It was followed downhill to both sides in PBE0-D3(BJ) too. ", "check_against_measurements": "This kind of step is unchecked, as the check had no such case. A check on 9 measured activation energies (of β-hydride elimination from alkyls of B, Al and Ga, and of the decay of SiH4, Si2H6 and GeH4) missed its marks, as only 5 gave a saddle in PBE0. With ωB97M-V added for such saddles, 9 of the same cases give one, and ωB97M-V is off by a mean of 10 kJ/mol (6.3%), and most on Si2H6, whose saddle lies under its products. Its changes between like molecules are 83% off, and too few are clear for a verdict.", "notes": ["The saddle lies below the separate reactants, which first bind to each other."], "from_the_separate_reactants_to_the_saddle_without_tunnelling": {"enthalpy_at_298_K_kJ_per_mol": {"ωB97M-V": -48.0, "PBE0-D3(BJ)": -51.4, "r²SCAN-D4": -57.6, "ωB97M(2)": -45.7}, "agreement": "The 4 values agree on its sign. They span 12 kJ/mol, or 25% of ωB97M-V's.", "its_parts_kJ_per_mol": {"ωB97M-V electronic energy": -48.5, "spin–orbit shift": 0.0, "PBE0-D3(BJ) zero-point energy": 5.3, "heating to 298 K": -4.8}, "PBE0-D3(BJ)_entropy_at_298_K_J_per_mol_K": -146, "ωB97M-V_Gibbs_energy_at_1_bar_kJ_per_mol": {"298 K": -5, "500 K": 27, "700 K": 58}, "D3(BJ)_dispersion's_part_of_PBE0's_value_kJ_per_mol": -6.7}, "saddle_in_PBE0-D3(BJ)": {"imaginary_wavenumber_cm⁻¹": 111, "breaking": [{"bond": "F–H", "length_Å": 1.042, "order": 0.48}, {"bond": "Ga–N", "length_Å": 1.904, "order": 0.71}], "forming": [{"bond": "N–H", "length_Å": 1.428, "order": 0.32}, {"bond": "Ga–F", "length_Å": 2.577, "order": 0.1}], "moving_hydrogen's_intrinsic_charge_e": 0.4, "centre's_intrinsic_charge_e": 0.94, "atoms_Å": "Ga 0.000 0.000 0.000; C -3.298 1.277 -1.236; C -2.865 0.327 -0.129; N -1.605 0.680 0.489; C -1.646 1.803 1.402; C -2.185 1.445 2.779; H -3.394 2.302 -0.871; H -4.268 0.980 -1.641; H -2.567 1.261 -2.045; H -3.650 0.267 0.636; H -2.784 -0.676 -0.555; H -0.635 2.205 1.516; H -2.246 2.621 0.980; H -2.225 2.326 3.424; H -1.546 0.698 3.255; H -3.193 1.031 2.718; C 0.881 2.755 -1.185; C 1.747 2.281 -0.036; N 1.593 0.866 0.218; C 2.599 0.295 1.083; C 2.504 0.715 2.544; H 1.053 3.814 -1.386; H 1.100 2.189 -2.092; H -0.182 2.632 -0.961; H 1.533 2.897 0.852; H 2.803 2.467 -0.281; H 2.536 -0.796 1.028; H 3.595 0.561 0.697; H 1.540 0.418 2.967; H 2.599 1.796 2.656; H 3.293 0.248 3.137; C 1.387 -3.344 -2.027; C 1.425 -2.351 -0.879; N 0.100 -1.824 -0.538; C -0.749 -2.763 0.190; C -0.385 -2.916 1.657; H 0.965 -2.881 -2.920; H 0.792 -4.227 -1.787; H 2.397 -3.685 -2.263; H 1.898 -2.812 -0.004; H 2.056 -1.505 -1.161; H -1.783 -2.420 0.113; H -0.714 -3.738 -0.305; H -1.034 -3.647 2.144; H 0.645 -3.251 1.787; H -0.505 -1.964 2.183; F -0.680 -0.530 -2.428; H -0.424 -1.276 -1.748"}}, "rates": {"method": "Transition-state theory for this one path, with no tunnelling or recrossing, for a free precursor molecule in 100 Pa of the co-reactant. It's capped where the step or its reverse would outrun the collisions of hard spheres 5 Å across. Where the two bind by over about 90 kJ/mol, most of the precursor can be held as their complex, and reacts more slowly than this. It's the forward rate alone, in the high-pressure limit, so a small molecule at a reactor's pressure can be far slower, and a surface far faster. The rates aren't checked against measurements, and an error of 10 kJ/mol changes one 8-fold at 300 °C. The methods share their entropies, whose error can be tenfold too, and isn't in the spread.", "200 °C": "In every method it's at the cap that the reactants' meeting sets, 10^6.9 per s, so the energies don't limit it.", "300 °C": {"log10_of_the_rate_per_s": {"ωB97M-V": 6.6, "PBE0-D3(BJ)": 6.9, "r²SCAN-D4": 6.9, "ωB97M(2)": 6.4}, "spread_across_methods_in_powers_of_ten": 0.5, "at the cap that the reactants' meeting sets": ["PBE0-D3(BJ)", "r²SCAN-D4"], "in_ωB97M-V": {"set_by": "the saddle", "ΔH_kJ_per_mol": -50, "log10_of_the_prefactor_of_exp(−ΔH/RT)_per_s": 2.0}}, "400 °C": {"log10_of_the_rate_per_s": {"ωB97M-V": 5.9, "PBE0-D3(BJ)": 6.2, "r²SCAN-D4": 6.7, "ωB97M(2)": 5.8}, "spread_across_methods_in_powers_of_ten": 0.9, "in_ωB97M-V": {"set_by": "the saddle", "ΔH_kJ_per_mol": -50, "log10_of_the_prefactor_of_exp(−ΔH/RT)_per_s": 2.1}}}, "species": [{"species": "Ga(NEt2)3", "name": "tris(diethylamido)gallium", "formula": "C12H30GaN3", "spin": "singlet", "starts_relaxed": {"by the learned potential": 48, "by DFT, until clearly higher": 2}, "in_PBE0-D3(BJ)": {"bonds_to_the_centre": [{"ligand": "NEt2", "count": 3, "distances_Å": {"Ga–N": 1.827}, "bond_order": 0.91, "relaxed_force_constant_N_per_m": 324, "ligand's_intrinsic_charge_e": -0.29}], "angles_degrees": {"N–Ga–N": [115, 121, 125]}, "centre's_charge_e": {"intrinsic": 0.87, "Bader": 1.65}, "dipole_moment_D": 0.36, "highest_filled_level_eV": -5.63, "orbital_gap_eV": 5.41, "zero_point_energy_kJ_per_mol": 1093.7, "entropy_at_298_K_J_per_mol_K": 658, "strongest_harmonic_infrared_bands_[cm⁻¹,km/mol]": [[1217, 198], [2950, 243], [2975, 225], [3114, 161], [3123, 208]], "atoms_Å": "Ga 0.000 0.000 0.000; C -2.779 -0.200 -1.679; C -2.862 0.324 -0.259; N -1.601 0.856 0.207; C -1.704 1.943 1.153; C -2.203 1.537 2.533; H -2.492 0.599 -2.365; H -3.740 -0.607 -2.002; H -2.038 -0.998 -1.762; H -3.603 1.134 -0.224; H -3.261 -0.469 0.394; H -0.721 2.412 1.258; H -2.371 2.716 0.745; H -2.277 2.404 3.194; H -1.522 0.815 2.991; H -3.192 1.076 2.477; C 0.870 2.823 -1.327; C 1.704 2.350 -0.154; N 1.571 0.933 0.094; C 2.693 0.333 0.779; C 2.855 0.772 2.229; H 1.004 3.894 -1.490; H 1.162 2.297 -2.239; H -0.193 2.640 -1.158; H 1.458 2.961 0.730; H 2.762 2.555 -0.367; H 2.580 -0.754 0.751; H 3.619 0.566 0.231; H 1.965 0.511 2.808; H 3.000 1.851 2.306; H 3.718 0.285 2.690; C 0.639 -2.559 -2.632; C 1.182 -2.264 -1.240; N 0.193 -1.795 -0.296; C -0.787 -2.777 0.105; C -1.296 -2.543 1.515; H 0.216 -1.656 -3.078; H -0.146 -3.318 -2.600; H 1.431 -2.926 -3.289; H 1.658 -3.173 -0.843; H 1.971 -1.511 -1.321; H -1.648 -2.832 -0.581; H -0.312 -3.766 0.061; H -2.043 -3.291 1.790; H -0.473 -2.593 2.231; H -1.765 -1.560 1.607"}}, {"species": "HF", "name": "hydrogen fluoride", "formula": "HF", "smiles": "F", "spin": "singlet"}, {"species": "GaF(NEt2)2", "name": "bis(diethylamido)fluorogallium", "formula": "C8H20FGaN2", "spin": "singlet", "starts_relaxed": {"by the learned potential": 48, "by DFT, until clearly higher": 2}, "in_PBE0-D3(BJ)": {"bonds_to_the_centre": [{"ligand": "F", "count": 1, "distances_Å": {"Ga–F": 1.76}, "bond_order": 0.66, "relaxed_force_constant_N_per_m": 374, "ligand's_intrinsic_charge_e": -0.58}, {"ligand": "NEt2", "count": 2, "distances_Å": {"Ga–N": 1.797}, "bond_order": 0.97, "relaxed_force_constant_N_per_m": 390, "ligand's_intrinsic_charge_e": -0.27}], "angles_degrees": {"F–Ga–N": [114], "N–Ga–N": [133]}, "centre's_charge_e": {"intrinsic": 1.11, "Bader": 1.76}, "dipole_moment_D": 2.72, "highest_filled_level_eV": -6.05, "orbital_gap_eV": 5.66, "zero_point_energy_kJ_per_mol": 735.2, "entropy_at_298_K_J_per_mol_K": 557, "strongest_harmonic_infrared_bands_[cm⁻¹,km/mol]": [[1052, 143], [1231, 102], [1405, 130], [3119, 134], [3127, 131]], "atoms_Å": "Ga 0.000 0.000 0.000; F -0.974 0.414 -1.406; C -0.914 -3.642 -0.518; C 0.111 -2.632 -1.011; N 0.555 -1.709 0.018; C 1.525 -2.227 0.959; C 2.942 -2.298 0.409; H -1.193 -4.330 -1.320; H -1.817 -3.132 -0.175; H -0.528 -4.238 0.310; H 0.975 -3.162 -1.431; H -0.319 -2.057 -1.833; H 1.216 -3.224 1.296; H 1.525 -1.604 1.857; H 3.298 -1.302 0.135; H 2.994 -2.926 -0.482; H 3.627 -2.715 1.151; C 2.444 1.555 2.238; C 0.960 1.259 2.389; N 0.213 1.362 1.153; C -0.253 2.693 0.807; C -1.501 3.113 1.568; H 2.915 0.828 1.573; H 2.605 2.548 1.813; H 2.955 1.515 3.203; H 0.525 1.945 3.125; H 0.829 0.261 2.816; H -0.463 2.727 -0.264; H 0.549 3.422 0.984; H -1.344 3.083 2.648; H -1.792 4.132 1.302; H -2.332 2.446 1.330"}}, {"species": "HNEt2", "name": "diethylamine", "formula": "C4H11N", "smiles": "CCNCC", "spin": "singlet"}], "run_times": ["search over shapes, conformers and spins, with the learned potential OrbMol-v2, 4 runs (2 to 46 atoms): 10 to 947 s each on 4 vCPUs (AMD EPYC).", "PBE0-D3(BJ) relaxations and vibrations, in the DFT code, 2 runs (32 to 46 atoms): 384 to 695 s each on 16 vCPUs (AMD EPYC).", "single points in four functionals, with PBE0's charges and bond orders, in the DFT code, 3 runs (32 to 48 atoms): 153 to 398 s each on 16 vCPUs (AMD EPYC).", "PBE0-D3(BJ) relaxations and vibrations, in the DFT code, 2 runs (2 to 16 atoms): 4 to 40 s each on 4 vCPUs (AMD EPYC).", "single points in four functionals, with PBE0's charges and bond orders, in the DFT code, 2 runs (2 to 16 atoms): 9 to 66 s each on 4 vCPUs (AMD EPYC).", "CCSD(T) in a triple-zeta basis, and MP2 in a quadruple-zeta one, in the DFT code, 2 runs (32 to 46 atoms): 56 to 212 s each on one H200.", "CCSD(T) in a triple-zeta basis, and MP2 in a quadruple-zeta one, in the DFT code (2 atoms): 3 s on 4 vCPUs (AMD EPYC).", "CCSD(T) in a triple-zeta basis, and MP2 in a quadruple-zeta one, in the DFT code (16 atoms): 30 s on 16 vCPUs (AMD EPYC).", "search for the saddle point, with the learned potential OrbMol-v2 (48 atoms): 3,896 s on 4 vCPUs (AMD EPYC).", "PBE0-D3(BJ) saddle search and vibrations, in the DFT code (48 atoms): 1,191 s on 16 vCPUs (AMD EPYC)."]}